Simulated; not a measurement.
{"formula": "CdGeAs2", "space_group": "I-42d", "property": "relaxed structure and ground state", "method": {"name": "OFR2", "program": "VASP 6.6.1", "in_general": "The crystal is relaxed with density functional theory in VASP, a plane-wave PAW code, using OFR2, a meta-GGA functional that takes the density's Laplacian in place of the orbitals' kinetic energy, with spin. DFT starts from a learned potential's guess (PET-MAD or PET-OMat) where that lies near the starting structure, and from the starting structure too where the guess goes far. A few collinear magnetic orders are tried wherever a moment survives, and the relaxation keeps the starting symmetry unless such an order lowers it. All this is at 0 K, for perfectly ordered crystals, without zero-point energy, spin–orbit coupling, a Hubbard U or long-range dispersion forces. VASP gives the energies, forces and stresses, and our own optimiser moves the atoms and the cell, with the stress corrected for the finite cutoff. In our tests 14 of 17 magnets with up to four atoms gave a result, for 4 to 38 core-hours each, and most larger ones hadn't after three hours on 16 CPUs. Its stress missed its energy's slope by enough to move the volumes of elemental H, Mn and Fe by 4 to 5%, and its forces on Zr were noisy by up to 0.08 eV/Å. Two elements that it doesn't take here converged in it to energies that seem too low by over 0.1 eV per atom, and a compound could do the same.", "caveats": ["In our tests this functional took one or more elements, which it isn't run on, to energies that seem too low by over 0.1 eV per atom. A compound could do the same."]}, "structure": {"cell": {"a": 5.937, "c": 11.251}, "sites": [["Cd", "4a", 0, 0, 0], ["Ge", "4b", 0, 0, 0.5], ["As", "8d", 0.2769, 0.25, 0.125]], "relaxed_in": "OFR2", "starting_structure": "a calculated one from the Materials Project", "before_relaxation": {"space_group": "I-42d", "cell": {"a": 5.978, "c": 11.329}, "sites": [["Cd", "4a", 0, 0, 0], ["Ge", "4b", 0, 0, 0.5], ["As", "8d", 0.2788, 0.25, 0.125]]}}, "values": {"volume_Å3_per_atom": 24.79, "density_g_per_cm3": 5.61, "formation_energy_eV_per_atom": -0.112, "band_gap_eV": 0.0, "magnetic_order": "none"}, "notes_on_the_results": {"notes": ["Relaxed CdGeAs₂: space group I-42d, 8 atoms in the primitive cell, 24.79 Å³ per atom, 5.61 g/cm³", "Neighbours: Cd has 4 As at 2.62 Å [CdAs₄ tetrahedron, angles 107 to 115°]. Ge has 4 As at 2.44 Å [GeAs₄ tetrahedron]. As has 2 Ge at 2.44 Å and 2 Cd at 2.62 Å.", "Formation energy: −0.112 eV per atom, from hcp Cd (space group P6_3/mmc), Ge (space group Fd-3m) and grey As (space group R-3m).", "Magnetism: no moments survive from a start with parallel spins.", "Band gap (OFR2): none, or under 0.05 eV, as the valence and conduction bands touch or nearly do. They are at most 0.01 eV apart, and the search goes no further. The density of states at the Fermi level, averaged over about 0.1 eV, is under 0.02 per eV per atom."]}, "run_times": {"this_calculation": ["VASP, OFR2 single point (8 atoms, 3×3×3 k-mesh, spin-polarised, light settings): 79 s on 4 vCPUs (AMD EPYC).", "VASP, OFR2 single point (8 atoms, 245 k-points): 2.6 min on 16 vCPUs (AMD EPYC).", "The learned potential PET-OMat, finite-difference Hessian to precondition DFT's relaxation, 2 runs (8 atoms): 9 to 11 s each on 4 vCPUs (AMD EPYC).", "VASP, OFR2 relaxation, 2 runs (8 atoms, 3 steps): 3.5 min (75 k-points) and 3.8 min (5×5×5 k-mesh) on 16 vCPUs (AMD EPYC).", "VASP, OFR2 single point with band energies (8 atoms, 245 k-points, bands at 271 k-points): 7.8 min on 16 vCPUs (AMD EPYC).", "Together these used 4.8 vCPU-hours."]}}